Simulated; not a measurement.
{"formula": "Cs2SeI6", "space_group": "Fm-3m", "property": "spin–orbit splittings at the band edges", "method": {"name": "r²SCAN with spin–orbit coupling", "program": "dft", "known_error": "In our tests on 11 semiconductors with no atom heavier than tellurium, r²SCAN's split-off energies were typically 5% under the measured ones (in Carrier and Wei, arXiv:cond-mat/0403409), while its gaps are usually too narrow, and its spin splittings have had only one test against measurement (Sakano et al., arXiv:1205.3005)."}, "notes": ["The bands, and so the gap, were made self-consistent with spin–orbit coupling, with no atom moved.", "The crystal has an inversion, which with time reversal keeps every level twofold, so no band's spins are split.", "The remaining notes are on the crystal's structure and ground state.", "With spin–orbit coupling a gap in r²SCAN+rVV10 is usually too narrow, so it needn't be nearer the real one than the gap without."], "caution": "The crystal's structure or ground state is in some doubt; see the notes after the results.", "values": {"r²SCAN_gap_without_the_coupling_eV": 0.87, "r²SCAN_gap_with_the_coupling_eV": 0.68, "valence_top_at": "Γ", "conduction_bottom_at": "L", "valence_split_off_energy_eV": 0.55, "valence_spin_splitting_meV": 0, "valence_spin_splitting_coefficient_α_eV_Å": 0, "conduction_spin_splitting_meV": 0, "conduction_spin_splitting_coefficient_α_eV_Å": 0}, "structure": {"cell": {"a": 11.453}, "sites": [["Cs", "8c", 0.25, 0.25, 0.25], ["Se", "4a", 0, 0, 0], ["I", "24e", 0.2464, 0, 0]], "relaxed_in": "r²SCAN+rVV10", "starting_structure": "a calculated one, made by putting other elements into a structure from the Materials Project or the Crystallography Open Database and relaxing it with the learned potential PET-OMat"}, "ground_state": {"method": "r²SCAN+rVV10", "program": "dft", "energy_above_hull_meV_per_atom": 0, "magnetic_order": "none"}, "notes_on_the_results": {"notes": ["Without the coupling, the valence edge at Γ is a threefold level. With it, the edge there is fourfold, counting spins, and a twofold level lies 552 meV lower, which is the split-off energy.", "Without the coupling, the conduction edge isn't a threefold level that lies clear of the other bands, so it gets no split-off energy.", "The remaining notes are on the crystal's structure and ground state.", "At its size, the gap in r²SCAN+rVV10 is typically 20 to 40% too narrow, by our tests, and can be under half the real one."]}, "run_times": {"this_property": ["r²SCAN single point, 2 runs (9 atoms): 6 s (3×3×3 k-mesh) and 9 s (5×5×5 k-mesh) on 4 vCPUs (Intel Xeon).", "r²SCAN single point with band energies, 3 runs (9 atoms, 4×4×4 k-mesh): from 9 s (bands at 7 k-points) to 36 s (bands at 33 k-points) on 4 vCPUs (Intel Xeon), summing to 68 s.", "r²SCAN+SOC single point with band energies (9 atoms, 4×4×4 k-mesh, with a search for the band edges over many further k-points): 17 s on 16 vCPUs (Intel Xeon).", "Together these used 10 vCPU-minutes."]}}